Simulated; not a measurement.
{"formula": "ZnAs2", "space_group": "P2_1/c", "property": "point defect", "of": {"defect": "Ge on As's site", "site": ["As", "4e", 0.3852, 0.5759, 0.7194]}, "method": {"name": "HSE06 supercell at one k-point, with the atoms held where r²SCAN left them after a search in PBEsol, and corrected for its size", "program": "VASP 6.6.1, with our DFT code for the band gap and the permittivities, and pydefect 0.10.1 for the correction", "known_error": "Only two deep acceptors' levels were checked, which were 0.06 and 0.13 eV deeper than measured."}, "notes": ["Only the nearest neighbours are listed, so longer bonds may be left out.", "A shallow level's depth isn't the hybrid's own, since the model takes its mass and permittivity from the study in r²SCAN."], "caution": "Some of these results are doubtful; see the notes after them.", "values": {"host_band_gap_eV": 0.91, "stable_charges": [0, -1], "transition_levels": [{"charges": "0/-1", "above_valence_band_eV": 0.03, "below_conduction_band_eV": 0.88, "kind": "shallow acceptor"}]}, "structure": {"cell": {"a": 9.274, "b": 7.69, "c": 8.015, "beta": 102.48}, "sites": [["Zn", "4e", 0.0817, 0.2493, 0.3946], ["Zn", "4e", 0.3888, 0.6002, 0.2232], ["As", "4e", 0.067, 0.7442, 0.8924], ["As", "4e", 0.2377, 0.5127, 0.4329], ["As", "4e", 0.2434, 0.5082, 0.9364], ["As", "4e", 0.3852, 0.5759, 0.7194]], "relaxed_in": "r²SCAN", "starting_structure": "a measured one from the Crystallography Open Database"}, "ground_state": {"method": "r²SCAN", "program": "our DFT code", "energy_above_hull_meV_per_atom": 0, "magnetic_order": "none"}, "notes_on_the_results": {"notes": ["Charges from +1 to −1 were calculated, in a supercell of 48 atoms whose images lie 10.9 Å apart. There, at one mean-value k-point, away from Γ, VASP relaxed eight defect structures with PBEsol, and then, with r²SCAN, the best at each charge that the defect held. A relaxation stops, often at its first step in the second functional, once it is predicted to gain under 4 meV more in the first or 8 meV in the second, and that gain is counted. One that runs out of steps may have up to 50 meV left. The size correction (after Kumagai and Oba) uses a static permittivity of 11.2 to 12.5 by axis, from our DFT code's perturbation theory with r²SCAN. That functional gives this crystal a direct gap of only 0.52 eV, so the permittivity is a rough one, from a coarse k-mesh that avoids the points of high symmetry. Of three sites it is on the one that is lowest at a charge of −1, by 0.05 and 0.26 eV in PBEsol. Its other charges were started only there, and on another site its levels may differ. Of the four sites that As has, only three were calculated.", "VASP then ran HSE06 on two of the defect's structures and on the perfect cell, with the atoms held. Those are the states that were stable in r²SCAN or might become so, and the hybrid hasn't tested any other charge. The valence-band top is the perfect cell's highest level, moved by r²SCAN's step from its k-point to the true top, and the gap of 0.9 eV is HSE06's by our DFT code.", "As the Fermi level rises through the gap, the defect's charge goes from 0 to −1. (0/−1) is shallow: no deeper state of its hole was found, and a hydrogen-like model with a calculated band mass of 0.3 free-electron masses binds it by roughly 0.03 eV. No positive state was found to be stable in the gap.", "Counting from the valence-band top, the study from r²SCAN's energies, in the same gap, has (0/−1) shallow, about 0.03 eV from the valence-band top by a hydrogen-like model.", "At a charge of −1, it has 2 Zn at 2.39 to 2.43 Å and 2 As at 2.46 Å, where As had 2 Zn at 2.45 to 2.49 Å and 2 As at 2.45 Å.", "In HSE06 some of the charge is in a band at a charge of 0, so that state is left out.", "These further numbers aren't settled. A state at a charge of 0 isn't counted, since some of the charge is in a band. If it is counted, then by HSE06's own states, at 0 and −1, (0/−1) lies 0.24 eV above the valence-band top. The energy of so spread a hole depends on the cell. At its one k-point, the perfect crystal's highest filled level lies 0.18 eV below the valence-band top, and the hole gains up to 0.12 eV by exchange with itself.", "The remaining notes are on the crystal's structure and ground state.", "At its size, the gap in r²SCAN is typically 20 to 40% too narrow, by our tests, and can be under half the real one."]}, "run_times": {"this_property": ["Our DFT code, r²SCAN single point (24 atoms, 3×3×3 k-mesh): 22 s on 4 vCPUs (AMD EPYC).", "Our DFT code, HSE06 single point with band energies (24 atoms, 30 k-points, bands at 2 k-points): 3.9 min on 32 vCPUs (AMD EPYC).", "Our DFT code, r²SCAN single point with band energies (24 atoms, 36 k-points, bands at 4 k-points): 10 s on 16 vCPUs (AMD EPYC).", "Our DFT code, r²SCAN DFPT permittivity and Born charges with their ground state (24 atoms, 18 k-points): 9.9 min on 16 vCPUs (AMD EPYC).", "Our DFT code, r²SCAN DFPT Γ-point phonons with their ground state (24 atoms, 18 k-points): 60 min on 16 vCPUs (AMD EPYC).", "pydefect, finite-size charge corrections, 8 runs: 2 to 3 s each on 4 vCPUs (AMD EPYC), summing to 17 s.", "Its runs, timed or not, include those on the perfect crystal, and the semilocal search for the defect's structures."]}}